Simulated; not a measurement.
{"formula": "CuZn2MnSe4", "space_group": "I-42m", "property": "magnetic ground state among collinear orders", "method": {"name": "r²SCAN", "program": "dft", "known_error": "On metals of V to Ni other than oxides and halides in our tests, it told rightly whether a magnet has a net moment or is an antiferromagnet in 82 of 96, made strong magnets' net moments 14% too large on average, and gave moments to 13 of 22 that have no magnetic order. Its competing phases and elements may have used one too. Put on one zero, their energies agreed within 0.13 meV per atom in nine of ten, but about one magnetic run in fifty ended in another state."}, "notes": ["The moments are spins alone, and a site's is that within a sphere whose radius is about 0.4 of its atom's shortest bond.", "The polarisation is averaged over about 0.1 eV.", "Without a U, r²SCAN can turn an insulating sulfide or selenide with moments into a metal, as r²SCAN did GaV₄S₈ in our tests, though most such metals had no gap in HSE06 either.", "r²SCAN can give a metal moments that are too large, or that the real one lacks, and can choose the wrong order."], "caution": "Some of these results are doubtful; see the notes after them.", "values": {"magnetic_order": "ferromagnetic", "kind_of_order_is_decided_in_this_method": true, "net_moment_μB_per_formula_unit": 4.0, "magnetisation_T": 0.26, "site_moments_μB": {"Cu": -0.22, "Mn": 4.08, "Se": -0.06}, "spin_polarisation_at_fermi_level_percent": 100, "whole_band_gap_of_the_insulating_spin_eV": 2.2, "list_of_orders": [{"order": "parallel spins", "energy_meV_per_magnetic_atom": 0}, {"order": "spins opposed in all of the Mn–Mn pairs at 5.59 Å and half at 6.98 Å", "energy_meV_per_magnetic_atom": 50}, {"order": "spins opposed in none of the Mn–Mn pairs at 5.59 Å and all at 6.98 Å", "energy_meV_per_magnetic_atom": 62}, {"order": "spins opposed in 1/4 of the Mn–Mn pairs at 5.59 Å and 1/4 at 6.98 Å", "energy_meV_per_magnetic_atom": 66}]}, "structure": {"cell": {"a": 5.593, "c": 11.507}, "sites": [["Cu", "2a", 0, 0, 0], ["Zn", "4d", 0, 0.5, 0.25], ["Mn", "2b", 0, 0, 0.5], ["Se", "8i", 0.2436, 0.2436, 0.1247]], "relaxed_in": "r²SCAN", "starting_structure": "a calculated one from the Alexandria database"}, "ground_state": {"method": "r²SCAN", "program": "dft", "energy_above_hull_meV_per_atom": 39}, "notes_on_the_results": {"notes": ["By their coarse meshes of k-points, the list's energies can be several meV off.", "This is the lowest state found from seven collinear starts. The list's distances and energies, per Mn, are from rougher runs with fewer k-points, on the structure relaxed from parallel spins. With the two compared states relaxed and with the full k-points, the best other state lies 45 meV per Mn higher. The list leaves out further states, from +134 up.", "The Mn ions lie on a symmetry axis and, by a rough count from the net moment, may have their d level partly filled. Uniform strains that split it led to no clearly lower state, but no run started from a Jahn–Teller distortion that alternates from ion to ion. So r²SCAN could have missed a gap that needs such a distortion, or an order of the orbitals or charges.", "It is a half-metal, with its gap in the minority spin."]}}